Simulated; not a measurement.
{"formula": "Na2Ag2ThTe4", "space_group": "C2/m", "property": "band gap", "method": {"name": "HSE06, without phonons or spin–orbit coupling, but for the values that name the coupling", "program": "dft", "known_error": "In our tests on 80 compounds of Cu or Ag, HSE06 missed the measured gap by 0.35 eV on average, and was usually too narrow."}, "notes": ["The change that spin–orbit coupling makes to the gap is from HSE06 made self-consistent with it."], "values": {"band_gap_eV": 1.05, "gap_type": "direct", "valence_top_at": "Γ", "conduction_bottom_at": "Γ", "least_direct_gap_eV": 1.05, "band_gap_with_spin_orbit_eV": 0.97, "least_direct_gap_with_spin_orbit_eV": 0.97}, "structure": {"cell": {"a": 15.948, "b": 4.441, "c": 8.235, "beta": 115.06}, "sites": [["Na", "4i", 0.1338, 0, 0.568], ["Ag", "4i", 0.3118, 0, 0.0007], ["Th", "2a", 0, 0, 0], ["Te", "4i", 0.2147, 0, 0.2339], ["Te", "4i", 0.4957, 0, 0.2648]], "relaxed_in": "r²SCAN+rVV10", "starting_structure": "a calculated one from the Alexandria database"}, "ground_state": {"method": "r²SCAN+rVV10", "program": "dft", "energy_above_hull_meV_per_atom": 8, "band_gap_eV": 0.82, "band_gap_with_spin_orbit_eV": 0.76, "magnetic_order": "none"}, "run_times": {"this_property": ["HSE06 single point with band energies (9 atoms, 72 k-points, bands at 2 k-points): 17 s on 16 vCPUs (AMD EPYC).", "HSE06 single point, 2 runs (9 atoms): 10 s (16 k-points) and 39 s (72 k-points) on 16 vCPUs (Intel Xeon).", "HSE06+SOC single point (9 atoms, 16 k-points): 33 s on 16 vCPUs (AMD EPYC).", "Together these used 26 vCPU-minutes."]}}